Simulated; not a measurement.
{"series": "Core levels after adsorption of SiCl2 on the close-packed faces of bare metals", "what_changes": "the metal", "about": "These values are gathered from the members' own records, and the series may have further members that aren't given here. A pair of members is compared in the methods that have both. The methods disagree on it if two put it in opposite orders, each by more than any stated margin, and it's otherwise too close to tell if one is within that margin. Signs are counted likewise. A percentage is null where the mean size is within the margin. Agreement between methods doesn't show that they're right.", "quantities": [{"quantity": "Si 2p3/2 binding energy from the Fermi level, in eV", "methods_and_checks": ["Plane-wave PAW DFT in VASP 6.6.1, as the difference of total energies with and without a core hole, corrected on a surface for the hole's periodic images. Each functional takes the same structure, which r²SCAN+rVV10 in our DFT code relaxed, mostly from a learned potential's proposal. Each element's binding energies are tied to one measured line, so the functionals' agreement on their size shows little, and it's their changes between members that test them. The runs have a frozen core, and on our test molecules r²SCAN's 2p shifts of Al, Si, P and S were on average 6 to 7% larger than all-electron PySCF's, by up to 0.6 eV, and some metals' were off by as large a share or more. A small shift whose initial- and final-state parts nearly cancel can be off by a larger one. A member with unlike atoms of an element gives the sort that its note names. Unless the quantity names an element, that atom can be of another element from one member to the next, as the one that binds comes first. Outside metals each face has its own zero, its vacuum level, so a change of binding energy between faces includes that of their potentials, and spectra wouldn't show it as it stands. Members can differ in their site and coverage, and their own records have the known errors."], "members": [{"member": "bare Cu(111)", "note": "2p3/2 of Si in SiCl2, bonded to 2 Cl, and to 3 Cu of the surface; its sort is unchecked against measurements", "r²SCAN": 100.38, "RPBE": 100.4, "PBEsol": 100.51}, {"member": "bare Mo(110)", "note": "2p3/2 of Si in SiCl2, bonded to 2 Cl, and to 3 Mo of the surface; its sort is unchecked against measurements", "r²SCAN": 100.04, "RPBE": 100.06, "PBEsol": 100.18}, {"member": "bare Ru(0001)", "note": "2p3/2 of Si in SiCl2, bonded to 2 Cl, and to 3 Ru of the surface; its sort is unchecked against measurements", "r²SCAN": 100.08, "RPBE": 100.09, "PBEsol": 100.16}, {"member": "bare Rh(111)", "note": "2p3/2 of Si in SiCl2, bonded to 2 Cl, and to 3 Rh of the surface; its sort is unchecked against measurements", "r²SCAN": 100.29, "RPBE": 100.29, "PBEsol": 100.36}, {"member": "bare Ir(111)", "note": "2p3/2 of Si in SiCl2, bonded to 2 Cl, and to 3 Ir of the surface; its sort is unchecked against measurements", "r²SCAN": 100.45, "RPBE": 100.44, "PBEsol": 100.5}], "agreement": {"margin": 0.1, "all methods": {"on_each_member's_sign": {"agree": 5, "disagree": 0}, "on_each_pair's_order": {"agree": 7, "disagree": 0, "too_close_to_tell": 3}}, "RPBE against r²SCAN": {"on_each_member's_sign": {"agree": 5, "disagree": 0}, "on_each_pair's_order": {"agree": 7, "disagree": 0, "too_close_to_tell": 3}, "mean_difference": 0.008, "mean_absolute_difference_as_percent_of_the_mean_size": 0.0, "mean_absolute_difference_in_changes_between_members_as_percent_of_their_mean_size": 7.1}, "PBEsol against r²SCAN": {"on_each_member's_sign": {"agree": 5, "disagree": 0}, "on_each_pair's_order": {"agree": 7, "disagree": 0, "too_close_to_tell": 3}, "mean_difference": 0.094, "mean_absolute_difference_as_percent_of_the_mean_size": 0.1, "mean_absolute_difference_in_changes_between_members_as_percent_of_their_mean_size": 21.4}}}, {"quantity": "shift from free SiCl2's Si bonded to 2 Cl, in eV", "methods_and_checks": ["Plane-wave PAW DFT in VASP 6.6.1, as the difference of total energies with and without a core hole, corrected on a surface for the hole's periodic images. Each functional takes the same structure, which r²SCAN+rVV10 in our DFT code relaxed, mostly from a learned potential's proposal. Each element's binding energies are tied to one measured line, so the functionals' agreement on their size shows little, and it's their changes between members that test them. The runs have a frozen core, and on our test molecules r²SCAN's 2p shifts of Al, Si, P and S were on average 6 to 7% larger than all-electron PySCF's, by up to 0.6 eV, and some metals' were off by as large a share or more. A small shift whose initial- and final-state parts nearly cancel can be off by a larger one. A member with unlike atoms of an element gives the sort that its note names. Unless the quantity names an element, that atom can be of another element from one member to the next, as the one that binds comes first. Outside metals each face has its own zero, its vacuum level, so a change of binding energy between faces includes that of their potentials, and spectra wouldn't show it as it stands. Members can differ in their site and coverage, and their own records have the known errors."], "members": [{"member": "bare Cu(111)", "note": "2p3/2 of Si in SiCl2, bonded to 2 Cl, and to 3 Cu of the surface; counted from free SiCl2's Si bonded to 2 Cl; its sort is unchecked against measurements", "r²SCAN": -3.99, "RPBE": -4.06, "PBEsol": -3.79}, {"member": "bare Mo(110)", "note": "2p3/2 of Si in SiCl2, bonded to 2 Cl, and to 3 Mo of the surface; counted from free SiCl2's Si bonded to 2 Cl; its sort is unchecked against measurements", "r²SCAN": -4.55, "RPBE": -4.57, "PBEsol": -4.31}, {"member": "bare Ru(0001)", "note": "2p3/2 of Si in SiCl2, bonded to 2 Cl, and to 3 Ru of the surface; counted from free SiCl2's Si bonded to 2 Cl; its sort is unchecked against measurements", "r²SCAN": -4.1, "RPBE": -4.12, "PBEsol": -3.89}, {"member": "bare Rh(111)", "note": "2p3/2 of Si in SiCl2, bonded to 2 Cl, and to 3 Rh of the surface; counted from free SiCl2's Si bonded to 2 Cl; its sort is unchecked against measurements", "r²SCAN": -3.8, "RPBE": -3.81, "PBEsol": -3.58}, {"member": "bare Ir(111)", "note": "2p3/2 of Si in SiCl2, bonded to 2 Cl, and to 3 Ir of the surface; counted from free SiCl2's Si bonded to 2 Cl; its sort is unchecked against measurements", "r²SCAN": -3.21, "RPBE": -3.28, "PBEsol": -3.08}], "agreement": {"margin": 0.1, "all methods": {"on_each_member's_sign": {"agree": 5, "disagree": 0}, "on_each_pair's_order": {"agree": 9, "disagree": 0, "too_close_to_tell": 1}}, "RPBE against r²SCAN": {"on_each_member's_sign": {"agree": 5, "disagree": 0}, "on_each_pair's_order": {"agree": 9, "disagree": 0, "too_close_to_tell": 1}, "mean_difference": -0.038, "mean_absolute_difference_as_percent_of_the_mean_size": 1.0, "mean_absolute_difference_in_changes_between_members_as_percent_of_their_mean_size": 5.7}, "PBEsol against r²SCAN": {"on_each_member's_sign": {"agree": 5, "disagree": 0}, "on_each_pair's_order": {"agree": 9, "disagree": 0, "too_close_to_tell": 1}, "mean_difference": 0.2, "mean_absolute_difference_as_percent_of_the_mean_size": 5.1, "mean_absolute_difference_in_changes_between_members_as_percent_of_their_mean_size": 8.1}}}, {"quantity": "Cl 2p3/2 binding energy from the Fermi level, in eV", "methods_and_checks": ["Plane-wave PAW DFT in VASP 6.6.1, as the difference of total energies with and without a core hole, corrected on a surface for the hole's periodic images. Each functional takes the same structure, which r²SCAN+rVV10 in our DFT code relaxed, mostly from a learned potential's proposal. Each element's binding energies are tied to one measured line, so the functionals' agreement on their size shows little, and it's their changes between members that test them. The runs have a frozen core, and on our test molecules r²SCAN's 2p shifts of Al, Si, P and S were on average 6 to 7% larger than all-electron PySCF's, by up to 0.6 eV, and some metals' were off by as large a share or more. A small shift whose initial- and final-state parts nearly cancel can be off by a larger one. A member with unlike atoms of an element gives the sort that its note names. Unless the quantity names an element, that atom can be of another element from one member to the next, as the one that binds comes first. Outside metals each face has its own zero, its vacuum level, so a change of binding energy between faces includes that of their potentials, and spectra wouldn't show it as it stands. Members can differ in their site and coverage, and their own records have the known errors."], "members": [{"member": "bare Cu(111)", "note": "2p3/2 of Cl in SiCl2, bonded to Si; its sort is unchecked against measurements", "r²SCAN": 198.85, "RPBE": 198.87, "PBEsol": 198.85}, {"member": "bare Mo(110)", "note": "2p3/2 of Cl in SiCl2, bonded to Si, and to Mo of the surface; its sort is unchecked against measurements", "r²SCAN": 198.92, "RPBE": 198.92, "PBEsol": 198.94}, {"member": "bare Ru(0001)", "note": "2p3/2 of Cl in SiCl2, bonded to Si, and to Ru of the surface; its sort is unchecked against measurements", "r²SCAN": 198.73, "RPBE": 198.76, "PBEsol": 198.76}, {"member": "bare Rh(111)", "note": "2p3/2 of Cl in SiCl2, bonded to Si, and to Rh of the surface; its sort is unchecked against measurements", "r²SCAN": 198.75, "RPBE": 198.76, "PBEsol": 198.75}, {"member": "bare Ir(111)", "note": "2p3/2 of Cl in SiCl2, bonded to Si, and to Ir of the surface; its sort is unchecked against measurements", "r²SCAN": 198.76, "RPBE": 198.79, "PBEsol": 198.79}], "agreement": {"margin": 0.1, "all methods": {"on_each_member's_sign": {"agree": 5, "disagree": 0}, "on_each_pair's_order": {"agree": 3, "disagree": 0, "too_close_to_tell": 7}}, "RPBE against r²SCAN": {"on_each_member's_sign": {"agree": 5, "disagree": 0}, "on_each_pair's_order": {"agree": 4, "disagree": 0, "too_close_to_tell": 6}, "mean_difference": 0.018, "mean_absolute_difference_as_percent_of_the_mean_size": 0.0, "mean_absolute_difference_in_changes_between_members_as_percent_of_their_mean_size": null}, "PBEsol against r²SCAN": {"on_each_member's_sign": {"agree": 5, "disagree": 0}, "on_each_pair's_order": {"agree": 3, "disagree": 0, "too_close_to_tell": 7}, "mean_difference": 0.016, "mean_absolute_difference_as_percent_of_the_mean_size": 0.0, "mean_absolute_difference_in_changes_between_members_as_percent_of_their_mean_size": null}}}, {"quantity": "shift from free SiCl2's Cl bonded to Si, in eV", "methods_and_checks": ["Plane-wave PAW DFT in VASP 6.6.1, as the difference of total energies with and without a core hole, corrected on a surface for the hole's periodic images. Each functional takes the same structure, which r²SCAN+rVV10 in our DFT code relaxed, mostly from a learned potential's proposal. Each element's binding energies are tied to one measured line, so the functionals' agreement on their size shows little, and it's their changes between members that test them. The runs have a frozen core, and on our test molecules r²SCAN's 2p shifts of Al, Si, P and S were on average 6 to 7% larger than all-electron PySCF's, by up to 0.6 eV, and some metals' were off by as large a share or more. A small shift whose initial- and final-state parts nearly cancel can be off by a larger one. A member with unlike atoms of an element gives the sort that its note names. Unless the quantity names an element, that atom can be of another element from one member to the next, as the one that binds comes first. Outside metals each face has its own zero, its vacuum level, so a change of binding energy between faces includes that of their potentials, and spectra wouldn't show it as it stands. Members can differ in their site and coverage, and their own records have the known errors."], "members": [{"member": "bare Cu(111)", "note": "2p3/2 of Cl in SiCl2, bonded to Si; counted from free SiCl2's Cl bonded to Si; its sort is unchecked against measurements", "r²SCAN": -2.44, "RPBE": -2.58, "PBEsol": -2.38}, {"member": "bare Mo(110)", "note": "2p3/2 of Cl in SiCl2, bonded to Si, and to Mo of the surface; counted from free SiCl2's Cl bonded to Si; its sort is unchecked against measurements", "r²SCAN": -2.58, "RPBE": -2.69, "PBEsol": -2.46}, {"member": "bare Ru(0001)", "note": "2p3/2 of Cl in SiCl2, bonded to Si, and to Ru of the surface; counted from free SiCl2's Cl bonded to Si; its sort is unchecked against measurements", "r²SCAN": -2.35, "RPBE": -2.43, "PBEsol": -2.22}, {"member": "bare Rh(111)", "note": "2p3/2 of Cl in SiCl2, bonded to Si, and to Rh of the surface; counted from free SiCl2's Cl bonded to Si; its sort is unchecked against measurements", "r²SCAN": -2.25, "RPBE": -2.33, "PBEsol": -2.11}, {"member": "bare Ir(111)", "note": "2p3/2 of Cl in SiCl2, bonded to Si, and to Ir of the surface; counted from free SiCl2's Cl bonded to Si; its sort is unchecked against measurements", "r²SCAN": -1.82, "RPBE": -1.92, "PBEsol": -1.72}], "agreement": {"margin": 0.1, "all methods": {"on_each_member's_sign": {"agree": 5, "disagree": 0}, "on_each_pair's_order": {"agree": 7, "disagree": 0, "too_close_to_tell": 3}}, "RPBE against r²SCAN": {"on_each_member's_sign": {"agree": 5, "disagree": 0}, "on_each_pair's_order": {"agree": 8, "disagree": 0, "too_close_to_tell": 2}, "mean_difference": -0.102, "mean_absolute_difference_as_percent_of_the_mean_size": 4.5, "mean_absolute_difference_in_changes_between_members_as_percent_of_their_mean_size": 8.8}, "PBEsol against r²SCAN": {"on_each_member's_sign": {"agree": 5, "disagree": 0}, "on_each_pair's_order": {"agree": 7, "disagree": 0, "too_close_to_tell": 3}, "mean_difference": 0.11, "mean_absolute_difference_as_percent_of_the_mean_size": 4.8, "mean_absolute_difference_in_changes_between_members_as_percent_of_their_mean_size": 11.1}}}, {"quantity": "shift from the substrate's own line, of a surface atom that the species has changed, in eV", "methods_and_checks": ["Plane-wave PAW DFT in VASP 6.6.1, as the difference of total energies with and without a core hole, corrected on a surface for the hole's periodic images. Each functional takes the same structure, which r²SCAN+rVV10 in our DFT code relaxed, mostly from a learned potential's proposal. Each element's binding energies are tied to one measured line, so the functionals' agreement on their size shows little, and it's their changes between members that test them. The runs have a frozen core, and on our test molecules r²SCAN's 2p shifts of Al, Si, P and S were on average 6 to 7% larger than all-electron PySCF's, by up to 0.6 eV, and some metals' were off by as large a share or more. A small shift whose initial- and final-state parts nearly cancel can be off by a larger one. A member with unlike atoms of an element gives the sort that its note names. Unless the quantity names an element, that atom can be of another element from one member to the next, as the one that binds comes first. Outside metals each face has its own zero, its vacuum level, so a change of binding energy between faces includes that of their potentials, and spectra wouldn't show it as it stands. Members can differ in their site and coverage, and their own records have the known errors."], "members": [{"member": "bare Cu(111)", "note": "2p3/2 of surface Cu bonded to 9 Cu, and to Si of the species; the mean of 1 at -0.22 and 2 at 0.33 in r²SCAN; its sort is unchecked against measurements", "r²SCAN": 0.15, "RPBE": 0.14, "PBEsol": 0.14}, {"member": "bare Mo(110)", "note": "3d5/2 of surface Mo bonded to 10 Mo, and to Si of the species; its sort is unchecked against measurements", "r²SCAN": -0.28, "RPBE": -0.28, "PBEsol": -0.29}, {"member": "bare Ru(0001)", "note": "3d5/2 of surface Ru bonded to 9 Ru, and to Si of the species; its sort is unchecked against measurements", "r²SCAN": -0.41, "RPBE": -0.4, "PBEsol": -0.41}, {"member": "bare Rh(111)", "note": "3d5/2 of surface Rh bonded to 9 Rh, and to Si of the species; its sort is unchecked against measurements", "r²SCAN": -0.21, "RPBE": -0.24, "PBEsol": -0.27}, {"member": "bare Ir(111)", "note": "4f7/2 of surface Ir bonded to 9 Ir, and to Si of the species; its sort is unchecked against measurements", "r²SCAN": -0.37, "RPBE": -0.37, "PBEsol": -0.38}], "agreement": {"margin": 0.1, "all methods": {"on_each_member's_sign": {"agree": 5, "disagree": 0}, "on_each_pair's_order": {"agree": 7, "disagree": 0, "too_close_to_tell": 3}}, "RPBE against r²SCAN": {"on_each_member's_sign": {"agree": 5, "disagree": 0}, "on_each_pair's_order": {"agree": 7, "disagree": 0, "too_close_to_tell": 3}, "mean_difference": -0.006, "mean_absolute_difference_as_percent_of_the_mean_size": 3.5, "mean_absolute_difference_in_changes_between_members_as_percent_of_their_mean_size": 7.0}, "PBEsol against r²SCAN": {"on_each_member's_sign": {"agree": 5, "disagree": 0}, "on_each_pair's_order": {"agree": 7, "disagree": 0, "too_close_to_tell": 3}, "mean_difference": -0.018, "mean_absolute_difference_as_percent_of_the_mean_size": 6.3, "mean_absolute_difference_in_changes_between_members_as_percent_of_their_mean_size": 9.4}}}]}